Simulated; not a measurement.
{"formula": "NiAs2O6", "space_group": "P-31m", "property": "infrared spectrum", "method": {"name": "r²SCAN+U (U = 2.4 eV on Ni), from the harmonic vibrations at Γ and the Born charges, with those charges from Berry phases, and with the electronic permittivity in HSE06", "program": "dft", "known_error": "In our tests of r²SCAN on 200 measured infrared and Raman lines of 41 crystals, half of the frequencies were within 1.6% and nine in ten within 7%, soft ones worst, but no intensity was compared with a measurement; none of those tests was on a magnet."}, "notes": ["By symmetry, the optical modes are 2A1g + 4Eg, seen in Raman spectra alone; 3A2u + 4Eu, seen in infrared spectra alone; and A1u + 2A2g, seen in neither.", "The lines are at their harmonic, transverse frequencies. Stability away from Γ wasn't calculated. Intensities are areas, averaged over directions and for a mole of the formula as it's written. A relative one has the largest as 100, and is null where symmetry forbids the line. Brackets give the direction of the field that is absorbed. Only the main shares of the kinetic energy are given. A line with no motion named may still stretch bonds.", "The remaining notes are on the crystal's structure and ground state.", "In our tests on oxides of divalent Mn or Ni, the gap in r²SCAN with a U was mostly too narrow, by up to 1.8 eV.", "r²SCAN+U can choose the wrong magnetic order, or give one to a crystal that really has none."], "caution": "Some of these results are doubtful; see the notes after them.", "values": {"infrared_active_lines": 7, "strongest_line_cm-1": 556, "its_intensity_km_per_mol": 2814, "total_intensity_km_per_mol": 5996, "highest_polar_longitudinal_frequency_cm-1": 781, "lines": [{"frequency_cm-1": 190, "symmetry": "A2g", "relative_intensity": null, "raman_active": false, "kinetic_energy": "As 96%"}, {"frequency_cm-1": 198, "symmetry": "A2u (∥ c)", "relative_intensity": 8, "raman_active": false, "kinetic_energy": "Ni 76%, O 18%"}, {"frequency_cm-1": 213, "symmetry": "Eu (⊥ c)", "relative_intensity": 2, "raman_active": false, "kinetic_energy": "Ni 80%, As 16%"}, {"frequency_cm-1": 335, "symmetry": "Eg", "relative_intensity": null, "raman_active": true, "kinetic_energy": "O 92%"}, {"frequency_cm-1": 357, "symmetry": "A2u (∥ c)", "relative_intensity": 0, "raman_active": false, "kinetic_energy": "O 88%"}, {"frequency_cm-1": 382, "symmetry": "Eu (⊥ c)", "relative_intensity": 61, "raman_active": false, "kinetic_energy": "O 81%, As 18%"}, {"frequency_cm-1": 422, "symmetry": "Eg", "relative_intensity": null, "raman_active": true, "kinetic_energy": "As 88%"}, {"frequency_cm-1": 461, "symmetry": "A1g", "relative_intensity": null, "raman_active": true, "kinetic_energy": "O 100%"}, {"frequency_cm-1": 556, "symmetry": "Eu (⊥ c)", "relative_intensity": 100, "raman_active": false, "kinetic_energy": "O 83%, As 17%", "motion": "stretches As–O"}, {"frequency_cm-1": 558, "symmetry": "Eg", "relative_intensity": null, "raman_active": true, "kinetic_energy": "O 98%", "motion": "stretches As–O"}, {"frequency_cm-1": 625, "symmetry": "Eu (⊥ c)", "relative_intensity": 0, "raman_active": false, "kinetic_energy": "O 100%", "motion": "stretches As–O"}, {"frequency_cm-1": 629, "symmetry": "A2g", "relative_intensity": null, "raman_active": false, "kinetic_energy": "O 96%", "motion": "stretches As–O"}, {"frequency_cm-1": 635, "symmetry": "A2u (∥ c)", "relative_intensity": 41, "raman_active": false, "kinetic_energy": "O 62%, As 38%", "motion": "stretches As–O"}, {"frequency_cm-1": 714, "symmetry": "A1u", "relative_intensity": null, "raman_active": false, "kinetic_energy": "O 100%", "motion": "stretches As–O"}, {"frequency_cm-1": 740, "symmetry": "A1g", "relative_intensity": null, "raman_active": true, "kinetic_energy": "O 100%", "motion": "stretches As–O"}, {"frequency_cm-1": 751, "symmetry": "Eg", "relative_intensity": null, "raman_active": true, "kinetic_energy": "O 97%", "motion": "stretches As–O"}]}, "structure": {"cell": {"a": 4.774, "c": 4.449}, "sites": [["Ni", "1a", 0, 0, 0], ["As", "2d", "1/3", "2/3", 0.5], ["O", "6k", 0.3621, 0, 0.2737]], "relaxed_in": "r²SCAN+U (U = 2.4 eV on Ni)", "starting_structure": "a calculated one from the Materials Project"}, "ground_state": {"method": "r²SCAN+U", "program": "dft", "energy_above_hull_meV_per_atom": 0, "magnetic_order": "antiferromagnetic"}, "notes_on_the_results": {"notes": ["The field's k-mesh was a little too coarse. So HSE06's response is corrected by half of the change that PBEsol+U shows from that mesh to a converged one, since HSE06's electronic permittivity changed by about that share in our tests. Uncorrected, the mean electronic permittivity is 3.80. In our tests HSE06's electronic permittivity was 5% below the measured one in MnO, and 7 to 25% below PBEsol+U's in four oxides.", "The Born charges, as means over directions and each element's atoms, are 2.41 for Ni, 4.41 for As and −1.87 for O."]}, "run_times": {"this_property": ["r²SCAN+U finite-difference Γ-point phonons with their ground state (18 atoms, 75 k-points, spin-polarised): 4.1 min on 16 vCPUs (AMD EPYC).", "r²SCAN+U single point with Berry-phase polarisation, 4 runs (18 atoms, 75 k-points, spin-polarised): 70 s to 3.4 min each on 4 vCPUs (AMD EPYC), summing to 11 min.", "r²SCAN+U single point with Berry-phase polarisation, 3 runs (18 atoms, 75 k-points, spin-polarised): 56 to 61 s each on 16 vCPUs (AMD EPYC), summing to 2.9 min.", "HSE06 single point (18 atoms, 18 k-points, spin-polarised): 17 s on 16 vCPUs (AMD EPYC).", "HSE06 DFPT permittivity and Born charges with their ground state (18 atoms, 18 k-points, spin-polarised): 5.7 min on 16 vCPUs (AMD EPYC).", "PBEsol+U single point, 2 runs (18 atoms, spin-polarised): 10 s (75 k-points) and 26 s (320 k-points) on 4 vCPUs (AMD EPYC).", "PBEsol+U single point with band energies (18 atoms, 320 k-points, bands at 69 k-points, spin-polarised): 14 s on 16 vCPUs (AMD EPYC).", "PBEsol+U single point with band energies (18 atoms, 320 k-points, bands at 9 k-points, spin-polarised): 26 s on 4 vCPUs (AMD EPYC).", "PBEsol+U DFPT permittivity and Born charges with their ground state (18 atoms, 18 k-points, spin-polarised): 1.7 min on 4 vCPUs (AMD EPYC).", "PBEsol+U DFPT permittivity and Born charges with their ground state (18 atoms, 75 k-points, 144-point k-mesh for the field's response in a reduced basis, spin-polarised): 1.7 min on 16 vCPUs (AMD EPYC).", "Together these used 4.9 vCPU-hours."]}}